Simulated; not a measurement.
{"formula": "CrPd3Pt4", "space_group": "I4/mmm", "property": "plasma frequency and Fermi velocity", "method": {"name": "r²SCAN", "program": "The DFT code and BoltzTraP2 26.3.1", "known_error": "In our tests on 28 metals, its plasma frequencies missed the measured ones by 13% in the median and were mostly too high, most of all in the magnets Fe and FeSn, at 1.7 and 2.6 times the measured."}, "notes": ["BoltzTraP2 interpolated the bands from 2669 irreducible k-points. The sums over the Fermi surface are at 300 K, without spin–orbit coupling. The plasma frequency is Drude's, unscreened. All electrons are taken to have one mean free path λ, which isn't calculated. Correlations that make electrons heavier are left out.", "These are the figures of the magnetic order that is given, and can change much with that order.", "The remaining notes are on the crystal's structure and ground state.", "r²SCAN puts the magnetic metals Cr, Fe and Co too low in energy beside many of their compounds, so one that has been made can seem unstable, most of all where that element is among its competing phases.", "r²SCAN can give a metal moments that are too large, or that the real one lacks, and can choose the wrong order."], "values": {"plasma_frequency_eV": 5.15, "rms_fermi_velocity_1e5_m_per_s": 3.49, "resistivity_times_mean_free_path_1e-16_ohm_m2": 7.93, "lowest_plasma_frequency_eV": 4.17, "highest_plasma_frequency_eV": 5.58, "resistivity_times_mean_free_path_along_best_axis_1e-16_ohm_m2": 7.06, "resistivity_times_mean_free_path_along_worst_axis_1e-16_ohm_m2": 10.5, "spin_polarisation_of_current_percent": 14}, "structure": {"cell": {"a": 3.896, "c": 15.699}, "sites": [["Cr", "2a", 0, 0, 0], ["Pd", "2b", 0, 0, 0.5], ["Pd", "4e", 0, 0, 0.2515], ["Pt", "8g", 0, 0.5, 0.1213]], "relaxed_in": "r²SCAN", "starting_structure": "a calculated one from the Alexandria database"}, "ground_state": {"method": "r²SCAN", "program": "dft", "energy_above_hull_meV_per_atom": 7, "magnetic_order": "ferromagnetic"}, "notes_on_the_results": {"notes": ["The plasma frequency is 5.58 eV in the ab plane and 4.17 along c, with a root mean square of 5.15.", "The resistivity times λ is 7.06 × 10⁻¹⁶ Ω m² in the ab plane and 10.5 along c, with a harmonic mean of 7.93.", "The mean plasma frequency is 3.90 eV for the majority spin and 3.37 eV for the minority spin, which add in squares. In these sums the two spins have 0.74 and 0.50 states per eV and atom, with root-mean-square velocities of 3.41 and 3.59 × 10⁵ m/s. With one relaxation time, the current's spin polarisation is 14%, in favour of the majority spin."]}, "run_times": {"this_property": ["r²SCAN single point with band energies, 16 runs (8 atoms, 800 k-points, spin-polarised): from 13 s (bands at 65 k-points) to 28 s (bands at 320 k-points) on 16 vCPUs (AMD EPYC), summing to 5.7 min.", "BoltzTraP2, band interpolation and Boltzmann transport, 5 runs (8 atoms, 23 bands): from 11 s (65 irreducible k-points) to 64 s (2,669 irreducible k-points) on 4 vCPUs (AMD EPYC), summing to 2.0 min.", "Together these used 1.7 vCPU-hours."]}}